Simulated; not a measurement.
{"fragment": "H2", "formula": "H2", "covered_by": "O*, 8 in the cell, or 8.5 a nm²", "face": "NiAl(110)", "about": "Part of a network of reactions for the thermal atomic layer deposition of NiAl on itself. The slab was cut from the crystal at rev-vdW-DF2's lattice (a = 2.881 Å), and is 6.2 Å thick, with its lowest 50% of atoms held and Al and Ni outermost. In rev-vdW-DF2 it had the lowest surface energy of 8 endings of 5 low-index faces that aren't polar, each in its smallest cell, at chemical potentials midway between those of the film's equilibria with its two neighbouring solids. In rev-vdW-DF2's tests of this slab with Cl, CO and an adatom, a finer k-mesh than the energies' moved an energy of adsorption by up to 0.02 eV (1.2%), a wider cell (where the site was the same) by 0.01 eV (1.1%), and more held layers by 0.04 eV (2.9%), where the percentages are of those energies' mean size.", "method": "Plane-wave PAW DFT in our DFT code. rev-vdW-DF2 made the structures and vibrations, from starts that learned potentials proposed, and r²SCAN+rVV10, optB88-vdW and RPBE are single points on those structures. optB88-vdW is close kin to rev-vdW-DF2, so their agreement shows little. RPBE has no dispersion, so it binds large fragments too weakly, to the slab and to each other. A star marks what is adsorbed. Energies are electronic, with no zero-point energy unless they say so. PET-MAD ran with D3 dispersion. The slab is Al32Ni32, with its lowest 32 atoms held, in a cell of 0.94 nm² by 22.5 Å, with a dipole correction. Its k-mesh is 2×2 shifted for structures and 3×3 for energies, which are extrapolated from a Gaussian smearing of 0.2 eV. Each energy had a search for lower electronic states. rev-vdW-DF2's also tested for a magnet, and the other methods have spin only where it found one. In a bond or a structure the slab's atoms are marked (s) and the layer's (l), and z is from the slab's highest atom under the layer alone. Atoms count as bonded within 1.22 times the sum of their covalent radii plus 0.1 Å, and hollows of different stacking aren't told apart. Wavenumbers are with the slab held still, so by the reduced mass the stretch of a bond to one of its atoms is too low, by up to about half where that atom is much the lighter. The layer is held still too, so the stretch of a heavy atom's bond to one of its light atoms can be several times too low. The layer's copies are spectators, and whatever the equation names is added to them. Every structure has that same count, which stay whole on the slab but are arranged anew, and its energy is taken against the layer alone, as its own search arranged it, which needn't be the lowest way. What is added can squeeze the spectators into the rest of a small cell, which can cost more than on a wide face at this coverage. Only a metal atom that is added, bare or in a complex, may bond to spectators, and not if one of its ligands is their like. Any other bond to one counts as another species, and so as another step. Whether such a layer would form, or last at a process's temperature, isn't tested here.", "the_layer_alone_in_rev-vdW-DF2": {"copies_by_their_bonds": {"O to 2 Al and 1 Ni": 8}}, "known_errors": ["Against 9 binding energies of H, O and small molecules on Ru, Rh and Ir, derived from measurements, the mean absolute error was 0.33 eV (29% of the mean size) in rev-vdW-DF2, 0.49 (43%) in r²SCAN+rVV10, 0.33 (29%) in optB88-vdW and 0.29 (25%) in RPBE. In rev-vdW-DF2, all of them were too strong. RPBE's error is mostly that of NH₃ and two alkanes, which it binds too weakly or not at all. In rev-vdW-DF2, 7 differences between them of over 0.2 eV (0.61 on average) were 25% off, and 100% had the right sign. So rev-vdW-DF2 missed our pass mark (0.2 eV and 25%, with differences under 50% off and 85% right in sign). Trends between faces are barely tested. No measured case had a halogen, a precursor or a large ligand, or was on Mo or a compound.", "That check is of clean faces. Among spectators only two values were checked, water's binding among O on Ru and CO's barrier to burning among O on Rh (with 0.44 of a layer, against the measured 0.5), and the mean absolute error was 0.18 eV (20% of the mean size) in rev-vdW-DF2, 0.33 (37%) in r²SCAN+rVV10, 0.18 (21%) in optB88-vdW and 0.27 (30%) in RPBE. These are too few for a pass.", "A lower arrangement may exist. A fragment that is no step's reactant has seldom had such a start.", "Of 161 random states and tops on covered faces, a search twice as long from another seed found one lower by over 0.1 eV for 29 (18%), by 1.12 eV at most, and only a higher one for 25. It found one for 1 of the 2 that had none.", "In 14 random cases with no spin in the narrower cells, VASP's r²SCAN+rVV10 gave the saddles' heights over their two ends within 0.008 eV of this program's on average (1.0% of their mean size), and 0.04 eV at worst."], "search": "The learned potential PET-MAD relaxed 56 starts, and then 32 changes to the lowest. The starts brought the free molecule down onto the layer or into a hole in it, or took its poses from the clean face, so a lower form may lie behind a barrier. Some were set aside, as it left the surface (3 starts); it broke up (1 start). Another learned potential relaxed the lowest again. DFT relaxed 6 of the proposed structures.", "reaction": "H2(g) → H2*", "its_energy_eV": {"covered": {"rev-vdW-DF2": -0.08, "r²SCAN+rVV10": -0.09, "optB88-vdW": -0.1, "RPBE": 0.03, "range": "0.13 eV, of values near zero (0.02 eV without RPBE)", "signs": "too near zero to tell"}, "clean": {"rev-vdW-DF2": -0.04, "r²SCAN+rVV10": -0.04, "optB88-vdW": -0.05, "RPBE": 0.01}}, "rise_from_the_clean_face_eV": {"rev-vdW-DF2": -0.04, "r²SCAN+rVV10": -0.05, "optB88-vdW": -0.04, "RPBE": 0.02, "range": "0.07 eV, of values near zero (0.01 eV without RPBE)", "signs": "too near zero to tell"}, "entrance": {"about": "A rough estimate of what it costs to get through the layer. PET-MAD pressed the molecule through the layer onto the slab and lifted it off in several ways, and DFT relaxed only the highest point of the lowest one or two, with the height of its centre held and springs that keep its bonds from stretching far, which can raise it. A point whose layer then moved by over 0.8 Å is passed over, so the easiest way in may be lower. It lay 2.0 Å from the slab. That is no saddle, it includes any rearranging of the layer, and the factor has no entropy. In rev-vdW-DF2 it takes 0.5 eV/Å to hold it there, so it's on a steep slope, and the top lies elsewhere.", "above_the_free_molecule_eV": {"r²SCAN+rVV10": 0.46, "optB88-vdW": 0.7, "RPBE": 1.03, "signs": "agree"}, "°C": [200, 300, 400], "log10_Boltzmann_factor": {"rev-vdW-DF2": [-6.9, -5.7, -4.9], "r²SCAN+rVV10": [-4.9, -4.0, -3.4], "optB88-vdW": [-7.5, -6.2, -5.3], "RPBE": [-11.0, -9.1, -7.7], "range": [6.1, 5.1, 4.3], "range_without_RPBE": [2.6, 2.2, 1.9]}}, "in_rev-vdW-DF2": {"bonded": "it lies clear of the slab", "bonded_on_the_clean_face": "no bond to the slab", "bonds_to_the_slab_Å": "none, and the nearest contact is 3.13 Å", "own_bonds_Å": {"H1–H2": 0.75}, "bader_charge_e": 0.0, "bader_charges_e": {"H1": 0.01, "H2": -0.01}, "work_function_eV": {"the_layer_alone": 5.76, "with_it": 5.72}, "wavenumbers_cm-1": "95 109 126 160 324 4260", "to_the_nearest_spectators_Å": ["H1–O(l) 2.96", "H1–O(l) 2.99", "H2–O(l) 3.12"], "structure_Å": "H1 0.00 0.00 2.75; H2 -0.60 0.39 2.99; O(l) 2.20 0.17 0.78; O(l) 0.54 -2.18 0.78; O(l) -1.13 2.53 0.78"}, "run_times": ["a search for a fragment's layers with the learned potential PET-MAD (80 atoms): 1,300 s on 16 vCPUs (AMD EPYC).", "anneals by molecular dynamics, and relaxations with a learned potential, and not DFT (72 atoms): 71 s on one shared H100.", "relaxations with a learned potential, and not DFT, 2 runs (72 to 74 atoms): 1 to 2 s each on one shared H100.", "rev-vdW-DF2 relaxation of a slab in our DFT code, 10 runs (72 to 74 atoms): 26 to 330 s each on 16 vCPUs (AMD EPYC, Intel Xeon).", "rev-vdW-DF2 single point on a slab in our DFT code, with a search for lower electronic states, 4 runs (72 to 74 atoms): 20 to 228 s each on 16 vCPUs (AMD EPYC).", "a search for a fragment's poses with the learned potential PET-MAD (66 atoms): 73 s on 16 vCPUs (AMD EPYC).", "a search for a fragment's poses among spectators with the learned potential PET-MAD (74 atoms): 290 s on 16 vCPUs (AMD EPYC).", "r²SCAN+rVV10 single point on a slab in our DFT code, with a search for lower electronic states, 3 runs (72 to 74 atoms): 71 to 178 s each on 16 vCPUs (AMD EPYC, Intel Xeon).", "optB88-vdW single point on a slab in our DFT code, with a search for lower electronic states, 3 runs (72 to 74 atoms): 22 to 27 s each on 16 vCPUs (AMD EPYC).", "RPBE single point on a slab in our DFT code, with a search for lower electronic states, 3 runs (72 to 74 atoms): 17 to 35 s each on 16 vCPUs (AMD EPYC, Intel Xeon).", "rev-vdW-DF2 force constants of an adsorbate by finite differences in our DFT code (74 atoms): 109 s on 16 vCPUs (AMD EPYC).", "rev-vdW-DF2 relaxation with a molecule's height held in our DFT code, with the learned potential PET-MAD choosing the steps, 2 runs (74 atoms): 69 to 93 s each on 16 vCPUs (AMD EPYC, Intel Xeon)."]}